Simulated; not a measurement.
{"formula": "Hf2InC", "space_group": "P6_3/mmc", "property": "relaxed structure and ground state", "method": {"name": "RPBE", "program": "dft", "in_general": "The crystal is relaxed with density functional theory in a plane-wave PAW code, using RPBE, a GGA functional, with spin. DFT starts from a learned potential's guess (PET-MAD or PET-OMat) where that lies near the starting structure, and from the starting structure too where the guess goes far. A few collinear magnetic orders are tried wherever a moment survives, and the relaxation keeps the starting symmetry unless such an order lowers it. All this is at 0 K, for perfectly ordered crystals, without zero-point energy, spin–orbit coupling, a Hubbard U or long-range dispersion forces."}, "structure": {"cell": {"a": 3.349, "c": 15.004}, "sites": [["Hf", "4f", "1/3", "2/3", 0.5817], ["In", "2c", "1/3", "2/3", 0.25], ["C", "2a", 0, 0, 0]], "relaxed_in": "RPBE", "starting_structure": "a calculated one from the Materials Project", "before_relaxation": {"space_group": "P6_3/mmc", "cell": {"a": 3.31, "c": 14.773}, "sites": [["Hf", "4f", "1/3", "2/3", 0.5823], ["In", "2c", "1/3", "2/3", 0.25], ["C", "2a", 0, 0, 0]]}}, "values": {"volume_Å3_per_atom": 18.22, "density_g_per_cm3": 11.02, "formation_energy_eV_per_atom": -0.665, "band_gap_eV": 0.0, "magnetic_order": "none"}, "notes_on_the_results": {"notes": ["Relaxed Hf₂InC: space group P6_3/mmc, 8 atoms in the primitive cell, 18.22 Å³ per atom, 11.02 g/cm³", "Neighbours: Hf has 3 C at 2.29 Å, 9 Hf (3 at 3.12 and 6 at 3.35 Å) and 3 In at 3.18 Å. In has 6 Hf at 3.18 Å and 6 In at 3.35 Å [anticuboctahedron]. C has 6 Hf at 2.29 Å [CHf₆ octahedron, angles 86 to 94°].", "Formation energy: −0.665 eV per atom, from hcp Hf (space group P6_3/mmc), tetragonal In (space group I4/mmm) and graphite (space group P6_3/mmc).", "Magnetism: no moments. No lower state came from starting with parallel spins.", "Band gap (RPBE): none, so it is a metal. The density of states at the Fermi level, averaged over about 0.1 eV, is 0.25 per eV per atom."]}, "run_times": {"this_calculation": ["RPBE single point, 5 runs (8 atoms): from 5 s to 13 s (both of those: 363 k-points, spin-polarised, light settings) on 4 vCPUs, summing to 46 s.", "RPBE relaxation (8 atoms, 363 k-points, 6 steps): 10 s on 4 vCPUs (AMD EPYC).", "RPBE single point with band energies (8 atoms, 432 k-points, bands at 150 k-points): 27 s on 4 vCPUs (Intel Xeon).", "Together these used 5.5 vCPU-minutes."]}}